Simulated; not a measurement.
{"material": "HfO2 with Si on 6.25% of the cation sites, as a (111) film at -1% biaxial strain", "wanted": "its permittivity, stiffness and piezoelectric constants", "series": ["Fluorite oxides with 2 Si on cation sites, in a cell of 32 formula units, as a (111) film at -1% strain: the host changes", "HfO2 with 2 Si on cation sites, in a cell of 32 formula units, as a (111) film: the strain changes", "HfO2 with 2 X on cation sites, in a cell of 32 formula units, as a (111) film at -1% strain: the element X changes"], "method": "Plane-wave PAW DFT in our DFT code, at 0 K, in a neutral periodic cell of 32 formula units, Hf30Si2O64, with a smooth cutoff centred at 570 eV (510 in HSE06). Structures were searched with the learned potential PET-MAD, and relaxed on the forces of r²SCAN+rVV10. The cations are in one fixed quasi-random arrangement. The search for the tetragonal phase leans against forms in which Hf and Zr lose their eighth bond, so such a form can lie lower. The film is a bulk cell with no surfaces, whose plane is held at this strain from the same composition's stress-free polar phase (positive is tensile). It can stretch and shear out of that plane. The other phases are clamped to that plane, each in the lowest of the orientations that fit it best. One that wasn't found may last in an orientation that fits less well. Values in r²SCAN, PBEsol and LDA are each relaxed again in that functional, on its own lattice. Gaps are between the last filled and the first empty level on four k-points that include Γ, after a search for lower electronic states, and HSE06's are on the r²SCAN+rVV10 structures. Optical permittivities and Born charges are by perturbation theory, on k-points that our DFT code refines. The ions' harmonic response, the stiffness and the Berry phases are by finite differences on the k-point (¼, ¼, ¼).", "definitions": "Permittivities are relative and at fixed strain, stiffnesses are at fixed field, and piezoelectric constants are the proper ones. All are those of one domain, with no part from moving walls, hopping defects or a change of phase. Axes 1, 2 and 3 are x, y and z, which lie along or near each cell's a, b and c. In the polar phase a is the long axis, and c points along the polarisation as counted from the fluorite structure. The tetragonal phase has a cell like the fluorite's, and its fourfold axis is that of its largest shift, which is usually a. d33f is along the normal of the film, with the plane across it clamped. A mean is a third of the trace. Stiffnesses are the slopes of the stress in the strained state, and C13 is that of σ3. The effective polar frequency is that at which one vibration with all the Born charges' strength would give the ions' part of the permittivity. The shifts are means along axis 3, for a field or a strain along it, and linearity is tested only there. Coordinations are Hoppe's effective ones.", "known_errors": ["Mean errors of r²SCAN+rVV10 against measurements at room temperature, with marks that were set beforehand: monoclinic and polar fluorites' static permittivity, 17% on 4 values (mark 25%); bulk yttria-stabilised zirconia's static permittivity, 21% on 4 values (mark 20%) and 44% on 1 change with doping, which misses; doped tetragonal and cubic films' static permittivity, 41% on 6 values (mark 25%), which misses; yttria-stabilised zirconia's optical permittivity, 9% on 1 value (mark 10%).", "For HfO2 and its alloys alone, the sizes were off by these amounts: static permittivity −31 to +145% (8 values).", "For ZrO2 and its alloys alone, the sizes were off by these amounts: static permittivity −11 to +27% (6 values); optical permittivity +9% (1 value).", "Laboratories differ by up to about half on these permittivities. Stiffnesses, piezoelectric constants, strained films and uncompensated vacancies weren't checked against measurements.", "Against denser k-meshes, in one or two doped cells, the semilocal permittivities, stiffnesses and e33 moved by 0.2% at most, and the shears' e by under 2%, but the one k-point splits tetragonal HfO2's two equal principal values by up to 6%.", "In 16 polar cells VASP, along our DFT code's patterns of shifts, differed on average by 2.9% in the ions' part of ε33, 3.7% in e33 and 0.6% in C33.", "In 3 doped hafnias, the standard deviation between two or three quasi-random arrangements was 0 to 2% in the monoclinic phase's mean static permittivity, 1 to 5% in the polar one's, 18 to 39% in the tetragonal one's and 7 to 43% in e33.", "In 5 doped zirconias, the standard deviation between two or three quasi-random arrangements was 0 to 1% in the monoclinic phase's mean static permittivity, 1 to 10% in the polar one's, 2 to 7% in the tetragonal one's and 3 to 32% in e33."], "doubts": ["Some of these results are doubtful; see the notes after them."], "phases": {"polar orthorhombic (Pca2₁)": {"mean_static_permittivity": {"r²SCAN+rVV10": 22.8, "r²SCAN": 23.8, "PBEsol": 24.0, "LDA": 22.2}, "static_permittivity_normal_to_the_film": {"r²SCAN+rVV10": 22.5, "r²SCAN": 23.5, "PBEsol": 23.8, "LDA": 22.3}, "static_permittivity_11_22_33": {"r²SCAN+rVV10": [17.9, 24.9, 25.6], "r²SCAN": [18.4, 26.1, 26.8], "PBEsol": [19.9, 26.6, 25.4], "LDA": [18.5, 24.3, 23.8]}, "mean_optical_permittivity": {"r²SCAN+rVV10": 4.63, "r²SCAN": 4.6, "PBEsol": 5.03, "LDA": 5.06}, "e33_C_per_m2": {"r²SCAN+rVV10": -1.69, "r²SCAN": -1.71, "PBEsol": -1.6, "LDA": -1.69}, "e31_C_per_m2": {"r²SCAN+rVV10": -1.8, "r²SCAN": -2.23, "PBEsol": -1.9, "LDA": -1.51}, "e32_C_per_m2": {"r²SCAN+rVV10": -1.37, "r²SCAN": -1.32, "PBEsol": -1.29, "LDA": -1.37}, "e15_C_per_m2": {"r²SCAN+rVV10": -0.34, "r²SCAN": -0.47, "PBEsol": -0.33, "LDA": -0.22}, "e24_C_per_m2": {"r²SCAN+rVV10": 0.92, "r²SCAN": 0.86, "PBEsol": 0.94, "LDA": 0.89}, "d33f_pm_per_V": {"r²SCAN+rVV10": -2.92, "r²SCAN": -4.19, "PBEsol": -3.11, "LDA": -2.26}, "C11_C22_C33_GPa": {"r²SCAN+rVV10": [336, 416, 413], "r²SCAN": [295, 412, 406], "PBEsol": [324, 387, 390], "LDA": [376, 413, 411]}, "C23_C13_C12_GPa": {"r²SCAN+rVV10": [152, 116, 145], "r²SCAN": [151, 98, 133], "PBEsol": [144, 113, 141], "LDA": [156, 135, 162]}, "C44_C55_C66_GPa": {"r²SCAN+rVV10": [84, 63, 101], "r²SCAN": [83, 51, 93], "PBEsol": [80, 61, 95], "LDA": [88, 74, 112]}, "gap_eV": {"r²SCAN+rVV10": 4.83, "r²SCAN": 4.86, "PBEsol": 4.29, "LDA": 4.25, "HSE06": 6.01}, "lattice_constants_A": {"r²SCAN+rVV10": [5.257, 4.972, 5.011], "r²SCAN": [5.282, 4.983, 5.026], "PBEsol": [5.26, 4.967, 5.004], "LDA": [5.205, 4.927, 4.959]}, "what_explains_them_in_r²SCAN+rVV10": {"angles_deg": [89.1, 89.1, 89.2], "volume_per_cation_site_A3": 32.73, "density_g_per_cm3": 10.201, "by_element": {"Si": {"coordination": 4.8, "bond_A": 1.751, "bader_charge_e": 3.31, "mean_born_charge_e": 4.24, "shift_against_O_pm_per_MV_per_cm": 0.42, "shift_against_O_pm_per_percent_of_strain": -0.41}, "Hf": {"coordination": 6.4, "bond_A": 2.111, "bader_charge_e": 2.73, "mean_born_charge_e": 5.18, "shift_against_O_pm_per_MV_per_cm": 0.91, "shift_against_O_pm_per_percent_of_strain": -1.17}, "O": {"coordination": 3.1, "bond_A": 2.068, "bader_charge_e": -1.38, "mean_born_charge_e": -2.56}}, "mean_stress_in_the_plane_GPa": -3.3, "anions'_mean_polar_shift_A": 0.204, "effective_polar_frequency_per_cm": 297, "ions'_part_of_the_permittivity_33": {"linear": 20.9, "between fields of ±1 MV/cm": 21.0}, "with_the_ions_clamped": {"e33_C_per_m2": 0.52, "C33_GPa": 485}, "ions'_part_of_e33_C_per_m2": {"linear": -2.2, "between strains of ±0.5%": -2.2}}}, "tetragonal (P4₂/nmc)": {"orientation": "It has its fourfold axis at about 55° to the film's normal.", "mean_static_permittivity": {"r²SCAN+rVV10": 95.6, "r²SCAN": 33.3, "PBEsol": 295.5, "LDA": 48.1}, "static_permittivity_normal_to_the_film": {"r²SCAN+rVV10": 181.5, "r²SCAN": 33.8, "PBEsol": 626.0, "LDA": 76.3}, "static_permittivity's_principal_values": {"r²SCAN+rVV10": [20.1, 36.3, 230.4], "r²SCAN": [19.5, 31.0, 49.3], "PBEsol": [21.1, 37.8, 827.5], "LDA": [19.6, 36.2, 88.6]}, "mean_optical_permittivity": {"r²SCAN+rVV10": 4.62, "r²SCAN": 4.59, "PBEsol": 5.0, "LDA": 5.04}, "gap_eV": {"r²SCAN+rVV10": 5.08, "r²SCAN": 5.09, "PBEsol": 4.51, "LDA": 4.49, "HSE06": 6.26}, "lattice_constants_A": {"r²SCAN+rVV10": [5.071, 5.037, 5.201], "r²SCAN": [5.087, 5.051, 5.227], "PBEsol": [5.072, 5.039, 5.202], "LDA": [5.024, 4.996, 5.139]}, "share_of_Hf_and_Zr_with_eight_bonds_of_those_that_vacancies_allow": {"r²SCAN+rVV10": 0.53, "r²SCAN": 0.47, "PBEsol": 0.57, "LDA": 0.6}, "what_explains_them_in_r²SCAN+rVV10": {"angles_deg": [86.3, 89.0, 90.6], "volume_per_cation_site_A3": 33.14, "density_g_per_cm3": 10.076, "by_element": {"Si": {"coordination": 4.0, "bond_A": 1.669, "bader_charge_e": 3.31, "mean_born_charge_e": 3.9, "shift_against_O_pm_per_MV_per_cm": 1.99}, "Hf": {"coordination": 6.4, "bond_A": 2.124, "bader_charge_e": 2.74, "mean_born_charge_e": 5.18, "shift_against_O_pm_per_MV_per_cm": 1.02}, "O": {"coordination": 3.0, "bond_A": 2.067, "bader_charge_e": -1.39, "mean_born_charge_e": -2.55}}, "mean_stress_in_the_plane_GPa": 1.7, "anions'_mean_tetragonal_shift_along_a_b_c_A": [0.0, 0.05, 0.33], "effective_polar_frequency_per_cm": 130, "ions'_part_of_the_permittivity_33": {"linear": 61.2, "between fields of ±1 MV/cm": 27.0}}}, "monoclinic (P2₁/c)": {"orientation": "It has its long axis (when stress-free) at about 55° to the film's normal, its twofold axis at about 55° to the film's normal and the normal within its acute angle.", "mean_static_permittivity": {"r²SCAN+rVV10": 21.9, "r²SCAN": 22.3, "PBEsol": 22.5, "LDA": 21.5}, "static_permittivity_normal_to_the_film": {"r²SCAN+rVV10": 19.4, "r²SCAN": 19.7, "PBEsol": 20.3, "LDA": 19.3}, "static_permittivity's_principal_values": {"r²SCAN+rVV10": [15.1, 21.4, 29.2], "r²SCAN": [15.4, 21.9, 29.5], "PBEsol": [15.9, 22.0, 29.5], "LDA": [15.3, 21.0, 28.1]}, "mean_optical_permittivity": {"r²SCAN+rVV10": 4.49, "r²SCAN": 4.47, "PBEsol": 4.87, "LDA": 4.89}, "gap_eV": {"r²SCAN+rVV10": 4.97, "r²SCAN": 4.94, "PBEsol": 4.34, "LDA": 4.36, "HSE06": 6.14}, "lattice_constants_A": {"r²SCAN+rVV10": [5.003, 5.138, 5.364], "r²SCAN": [5.017, 5.152, 5.384], "PBEsol": [5.005, 5.138, 5.364], "LDA": [4.962, 5.095, 5.31]}, "what_explains_them_in_r²SCAN+rVV10": {"angles_deg": [83.6, 88.0, 90.2], "volume_per_cation_site_A3": 34.23, "density_g_per_cm3": 9.754, "by_element": {"Si": {"coordination": 4.9, "bond_A": 1.744, "bader_charge_e": 3.3, "mean_born_charge_e": 4.12, "shift_against_O_pm_per_MV_per_cm": 0.32}, "Hf": {"coordination": 6.2, "bond_A": 2.107, "bader_charge_e": 2.73, "mean_born_charge_e": 5.16, "shift_against_O_pm_per_MV_per_cm": 0.5}, "O": {"coordination": 3.0, "bond_A": 2.066, "bader_charge_e": -1.38, "mean_born_charge_e": -2.55}}, "mean_stress_in_the_plane_GPa": 0.8, "effective_polar_frequency_per_cm": 299, "ions'_part_of_the_permittivity_33": {"linear": 12.3, "between fields of ±1 MV/cm": 12.3}}}}, "changes": {"from": "HfO2 with Si on 6.25% of the cation sites, as a (111) film at 0% biaxial strain", "the polar phase's static permittivity normal to the film": {"r²SCAN+rVV10": -1.2, "r²SCAN": -0.9, "PBEsol": -1.8, "LDA": -2.4, "methods_agree_on_the_sign": "yes"}, "the polar phase's e33, in C/m²": {"r²SCAN+rVV10": 0.33, "r²SCAN": 0.46, "PBEsol": 0.32, "LDA": 0.2, "methods_agree_on_the_sign": "yes"}, "the polar phase's d33 with its plane clamped, in pm/V": {"r²SCAN+rVV10": -0.18, "r²SCAN": 0.35, "PBEsol": -1.34, "LDA": -1.3, "methods_agree_on_the_sign": "no"}, "the tetragonal phase's static permittivity normal to the film, with its fourfold axis at about 55° to the film's normal": {"r²SCAN+rVV10": 80.9, "r²SCAN": -7.1, "PBEsol": 569.6, "LDA": 27.1, "methods_agree_on_the_sign": "no", "note": "In at least one method the other case's tetragonal cell is far from its pure phase."}, "the monoclinic phase's static permittivity normal to the film, with its long axis (when stress-free) at about 55° to the film's normal, its twofold axis at about 55° to the film's normal and the normal within its acute angle": {"r²SCAN+rVV10": -0.5, "r²SCAN": -0.3, "PBEsol": -0.5, "LDA": -0.6, "methods_agree_on_the_sign": "yes", "note": "In at least one method the other case's monoclinic cell is far from its pure phase."}}, "r²SCAN+rVV10_structure_of_the_polar_phase": {"cell_A": [[10.514, 0.068, 0.088], [0.079, 9.944, 0.088], [0.079, 0.068, 10.021]], "fractional_positions": {"Si": "0.9627 0.0122 0.9922; 0.7513 0.4960 0.7315", "Hf": "0.9834 0.9908 0.5040; 0.0142 0.7750 0.7703; 0.0221 0.7638 0.2537; 0.9823 0.5036 0.0009; 0.9927 0.4971 0.5029; 0.0133 0.2591 0.7424; 0.0146 0.2514 0.2443; 0.7591 0.9915 0.7514; 0.7741 0.9916 0.2408; 0.7420 0.7330 0.9765; 0.7387 0.7544 0.5025; 0.7674 0.4891 0.2561; 0.7325 0.2658 0.9922; 0.7414 0.2586 0.5024; 0.4976 0.9904 0.9992; 0.4902 0.9904 0.5018; 0.5079 0.7490 0.7479; 0.5274 0.7546 0.2494; 0.4785 0.4879 0.0067; 0.4814 0.4968 0.4979; 0.5092 0.2572 0.7515; 0.5225 0.2576 0.2558; 0.2658 0.9947 0.7563; 0.2768 0.9890 0.2537; 0.2378 0.7577 0.0061; 0.2316 0.7612 0.5090; 0.2571 0.4936 0.7529; 0.2605 0.4877 0.2516; 0.2284 0.2451 0.9996; 0.2355 0.2542 0.4970", "O": "0.8593 0.8861 0.8929; 0.8838 0.8526 0.6327; 0.8659 0.8556 0.3745; 0.9332 0.8973 0.1250; 0.9110 0.6399 0.8684; 0.8183 0.5845 0.6053; 0.9257 0.6002 0.3435; 0.8275 0.6070 0.1024; 0.8291 0.3999 0.8469; 0.8946 0.3484 0.6088; 0.8681 0.3524 0.3652; 0.8869 0.3550 0.1079; 0.9304 0.1068 0.8419; 0.8223 0.0925 0.5830; 0.9336 0.0922 0.3310; 0.8248 0.0955 0.0635; 0.6123 0.8724 0.8691; 0.6373 0.8916 0.6236; 0.6205 0.8919 0.3726; 0.6636 0.8756 0.1183; 0.6753 0.6206 0.8128; 0.5676 0.6592 0.5710; 0.6807 0.6485 0.3375; 0.5748 0.6497 0.0694; 0.5867 0.3692 0.8920; 0.6501 0.3995 0.6471; 0.6169 0.3900 0.3874; 0.6394 0.3930 0.1320; 0.6763 0.1510 0.8286; 0.5731 0.1613 0.5741; 0.6902 0.1564 0.3259; 0.5790 0.1492 0.0842; 0.3608 0.8558 0.8783; 0.3853 0.8570 0.6294; 0.3707 0.8510 0.3808; 0.4094 0.8602 0.1267; 0.4221 0.5899 0.8291; 0.3211 0.5968 0.5816; 0.4320 0.5886 0.3193; 0.3184 0.5918 0.0815; 0.3464 0.3569 0.8778; 0.3887 0.3601 0.6265; 0.3650 0.3574 0.3780; 0.3869 0.3486 0.1296; 0.4330 0.0885 0.8255; 0.3233 0.0914 0.5764; 0.4376 0.0917 0.3278; 0.3242 0.0862 0.0708; 0.0954 0.9113 0.9062; 0.1350 0.8969 0.6409; 0.1176 0.8942 0.3877; 0.1703 0.8642 0.1537; 0.1715 0.6611 0.8364; 0.0679 0.6566 0.5965; 0.1774 0.6472 0.3466; 0.0761 0.6456 0.0935; 0.0938 0.3975 0.8683; 0.1420 0.3914 0.6214; 0.1111 0.3873 0.3723; 0.1366 0.3817 0.1217; 0.1824 0.1647 0.8162; 0.0723 0.1530 0.5731; 0.1851 0.1574 0.3173; 0.0615 0.1313 0.0652"}}, "notes_on_the_results": {"doubts": ["In r²SCAN the polar cell lies 26% of the way from the pure phase to the tetragonal phase, so its piezoelectric constants can be far from an undistorted one's.", "In every method the tetragonal cell has distorted with the cell's own period, and only 47 to 60% of the Hf and Zr that could have eight bonds keep them. That can halve its permittivity.", "The tetragonal phase's ions don't respond linearly to fields of ±1 MV/cm in r²SCAN+rVV10, so its linear values may hold only for much smaller ones.", "The methods disagree widely on the tetragonal phase's mean static permittivity: from 33.3 to 295.5.", "In every method the monoclinic cell lies 29 to 32% of the way from the pure phase to the tetragonal phase, so its permittivity can be far from an undistorted one's."]}, "run_times": ["one phase's search with PET-MAD, and its r²SCAN+rVV10 relaxations in our DFT code, 3 runs (96 atoms): 246 to 544 s each on 4 vCPUs (AMD EPYC).", "one phase's search with PET-MAD, and its r²SCAN+rVV10 relaxations in our DFT code, 3 runs (96 atoms): 341 to 500 s each on 8 vCPUs (AMD EPYC).", "one phase's r²SCAN+rVV10 relaxations in our DFT code as a clamped film, with starts and steps from PET-MAD, 3 runs (96 atoms): 180 to 632 s each on 8 vCPUs (AMD EPYC).", "r²SCAN+rVV10 relaxations and responses to fields and strains, for 3 phases, in our DFT code (96 atoms): 7,229 s on 16 vCPUs (AMD EPYC).", "the phases relaxed again in r²SCAN, in our DFT code, with steps from PET-MAD (96 atoms): 336 s on 8 vCPUs (AMD EPYC).", "r²SCAN relaxations and responses to fields and strains, for 3 phases, in our DFT code (96 atoms): 1,705 s on 16 vCPUs (AMD EPYC).", "the phases relaxed again in PBEsol, in our DFT code, with steps from PET-MAD (96 atoms): 254 s on 8 vCPUs (AMD EPYC).", "PBEsol relaxations and responses to fields and strains, for 3 phases, in our DFT code (96 atoms): 2,336 s on 16 vCPUs (Intel Xeon).", "the phases relaxed again in LDA, in our DFT code, with steps from PET-MAD (96 atoms): 334 s on 8 vCPUs (AMD EPYC).", "LDA relaxations and responses to fields and strains, for 3 phases, in our DFT code (96 atoms): 1,203 s on 16 vCPUs (AMD EPYC).", "HSE06 single points in our DFT code, with a search for lower electronic states (96 atoms): 27 s on one H200."]}